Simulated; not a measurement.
{"formula": "Rb2Si4O9", "space_group": "P6_3/m", "property": "Seebeck coefficient against doping and temperature", "of": {"carriers": "holes"}, "method": {"name": "Boltzmann equation at a constant relaxation time, on HSE06's bands with spin–orbit coupling, as our own script fitted them to its levels and r²SCAN's", "program": "The DFT code and BoltzTraP2 26.3.1", "known_error": "In our only tests with gaps over 1 eV in r²SCAN, on three oxides and TiCoSb, whose gaps reach 2.2 eV, it fell short of all 14 measured coefficients, typically by a third. Our checks add no k-points between the lines that a note describes, so a value can occasionally be off by several times what they show, above all where many bands cross near an edge, as in a supercell."}, "notes": ["Each mass is that of one parabolic band with as many holes and the same conductivity or Seebeck coefficient.", "The values without an axis are for grains of all orientations side by side.", "While one sign of carrier conducts, the coefficient depends on how the relaxation time changes with energy, and not on its length. The second set of values has scattering in proportion to the density of states, which in doped crystals missed measurements by more, nearly always falling short, and sometimes had the wrong sign.", "Doping only moves the Fermi level in the static crystal's bands, which is crude at 10²¹ per cm³. Phonon drag and polarons are left out, and whether the crystal can be so doped or so heated isn't calculated.", "The remaining notes are on the crystal's structure and ground state.", "The gap in r²SCAN is typically 20 to 30% too narrow, by our tests."], "caution": "Some of these results are doubtful; see the notes after them.", "values": {"net_doping_per_cm3": [1e+18, 1e+19, 1e+20, 1e+21], "seebeck_coefficient_microvolt_per_K": {"300 K": [698, 500, 303, 118], "600 K": [768, 570, 372, 178], "900 K": [803, 605, 406, 209]}, "seebeck_coefficient_with_scattering_by_density_of_states_microvolt_per_K": {"300 K": [670, 472, 277, 90], "600 K": [737, 539, 341, 146], "900 K": [774, 576, 377, 181]}, "seebeck_coefficient_by_axis_microvolt_per_K": {"a": {"300 K": [689, 491, 294, 114], "600 K": [767, 568, 370, 179], "900 K": [806, 607, 409, 213]}, "c": {"300 K": [704, 506, 308, 121], "600 K": [770, 571, 373, 177], "900 K": [801, 603, 404, 206]}}, "conductivity_over_relaxation_time_1e18_per_ohm_m_s": {"300 K": [0.011, 0.11, 1.1, 9.9], "600 K": [0.0092, 0.092, 0.92, 8.6], "900 K": [0.0078, 0.078, 0.77, 7.3]}, "conductivity_over_relaxation_time_by_axis_1e18_per_ohm_m_s": {"a": {"300 K": [0.0068, 0.068, 0.67, 5.8], "600 K": [0.0056, 0.056, 0.55, 5.1], "900 K": [0.0047, 0.047, 0.47, 4.4]}, "c": {"300 K": [0.019, 0.19, 1.9, 18], "600 K": [0.017, 0.17, 1.7, 16], "900 K": [0.014, 0.14, 1.4, 13]}}, "fermi_level_below_the_valence_band_top_eV": {"300 K": [-0.15, -0.09, -0.03, 0.06], "600 K": [-0.35, -0.23, -0.11, 0.03], "900 K": [-0.57, -0.39, -0.21, -0.02]}, "conductivity_mass_in_electron_masses": {"300 K": [2.6, 2.6, 2.6, 2.9], "600 K": [3.0, 3.0, 3.1, 3.3], "900 K": [3.6, 3.6, 3.6, 3.9]}, "seebeck_mass_in_electron_masses": {"300 K": [4.9, 4.9, 4.8, 4.4], "600 K": [4.2, 4.2, 4.2, 4.0], "900 K": [3.7, 3.7, 3.6, 3.5]}, "highest_power_factor_over_relaxation_time_1e10_W_per_m_K2_s": {"300 K": 15, "600 K": 27, "900 K": 32}, "doping_at_that_power_factor_per_cm3": {"300 K": 5e+20, "600 K": 1e+21, "900 K": 1e+21}, "seebeck_coefficient_at_that_power_factor_microvolt_per_K": {"300 K": 164, "600 K": 178, "900 K": 209}, "gap_of_these_bands_eV": 6.66}, "structure": {"cell": {"a": 6.741, "c": 9.555}, "sites": [["Rb", "4f", "1/3", "2/3", 0.0591], ["Si", "2b", 0, 0, 0], ["Si", "6h", 0.3671, 0.1406, 0.25], ["O", "6h", 0.5009, 0.4232, 0.25], ["O", "12i", 0.0376, 0.8038, 0.6065]], "relaxed_in": "r²SCAN", "starting_structure": "a calculated one from the Materials Cloud three-dimensional crystals database, as copied in the data set Massive Atomic Diversity"}, "ground_state": {"method": "r²SCAN", "program": "dft", "energy_above_hull_meV_per_atom": 6, "magnetic_order": "none"}, "notes_on_the_results": {"notes": ["The bands are r²SCAN's, corrected by a fit to HSE06's own levels at 36 k-points. Near the edges the fit misses a point that is left out of it by about 1 meV, on average.", "The bands have a gap of 6.66 eV, against a gap of 5.60 eV in r²SCAN with spin–orbit coupling.", "Within 0.3 eV of their top, the valence bands have maxima at M (3 valleys) and at a point near k = (0.18, 0.18, 0) (6 valleys, 0.29 eV lower). Here k is in the reciprocal axes of the conventional cell. Valleys with a barrier of under 15 meV between them count as one. Where two bands cross, the interpolation can make the crossing look like a valley.", "The sums count the calculated bands' states within 1.2 eV of the band edges, with BoltzTraP2's limit on the Fermi function's argument (fd._FD_XMAX) set to 60. For the second set, our script finds the mean squared velocity at each energy in bins of 0.005 meV, on up to eight randomly shifted k-meshes.", "BoltzTraP2 interpolated the bands from 279 k-points that symmetry leaves distinct, and misses further points near the edges by about 1 meV. The crystal's lattice planes lie up to 9.6 Å apart, so each k-point near a band edge was put on a line of 16 across the zone, at right angles to those planes. As a check, the sums were repeated with lines of half as many, and with a Fourier series that is smoother from one line to the next, each time with other random shifts. That changes the given tables of Seebeck coefficients and conductivities by 3% or less, with a coefficient's size taken as at least 86 μV/K and at most 500.", "The highest power factor is sought among the dopings of 10¹⁷ to 10²¹ per cm³ that give the coefficient the carriers' own sign, and leave the Fermi level within 0.5 eV of the gap. At 600 and 900 K it is still rising at one of those limits.", "The remaining notes are on the crystal's structure and ground state.", "The crystal lies 6 meV per atom above another structure of this formula, one built by analogy with a form of K₂Si₄O₉, in space group P-1."]}, "run_times": {"this_property": ["r²SCAN+SOC single point with band energies, 6 runs (30 atoms, 48 k-points): from 11 s (bands at 3 k-points) to 57 s (bands at 57 k-points) on 16 vCPUs (Intel Xeon), summing to 3.5 min.", "Gaussian-process model of a hybrid's correction to the bands, 3 runs: 1 to 2 s each on 4 vCPUs (Intel Xeon), summing to 4 s.", "HSE06+SOC single point with band energies, 5 runs (30 atoms, 18 k-points, bands at 6 k-points, light settings): 1.8 to 3.9 min each on 32 vCPUs (Intel Xeon), summing to 15 min.", "r²SCAN+SOC single point with band energies, 2 runs (30 atoms, 48 k-points, bands at 85 k-points): 2.2 to 2.6 min each on 16 vCPUs (Intel Xeon).", "BoltzTraP2, band interpolation and Boltzmann transport, 3 runs (30 atoms, 12 bands): from 36 s to 43 s (both of those: 279 irreducible k-points) on 4 vCPUs (Intel Xeon), summing to 1.9 min.", "BoltzTraP2, band interpolation and search for valleys (30 atoms, 12 bands, 115 irreducible k-points): 4 s on 4 vCPUs (Intel Xeon).", "Together these used 10 vCPU-hours."]}}